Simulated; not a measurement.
{"material": "amorphous SiO₂/largely crystalline HfO₂ with an oxide layer of 50% Be and 50% Ga", "family": "dipole layers between amorphous silica and largely crystalline hafnia", "design": {"dopant": "Be", "codopant": "Ga", "share": 50}, "added_cations_1e14_per_cm2": {"Be": 3.63, "Ga": 3.63}, "method": "Learned potentials made this structure. NEP89 quenched the two films, and PET-MAD relaxed them, and then, with every mass set to 25 u, melted the middle of the stack at 5000 K, held it at 3200 K for 4.5 ps, cooled it to 1400 K in 9 ps and then to 100 K, and relaxed it. r²SCAN at 500 eV (PAW, Γ point, dipole correction) then relaxed it for up to 12 steps, towards 0.12 eV/Å. Atoms tagged 0 stayed where the potentials put them, and those tagged 2 moved as one body. The undoped stacks' and crystalline oxides' values were calculated beforehand in the DFT code, with the same PAW files. A threshold shift is the vacuum step of a blank, which is the same stack with a layer of HfO₂, less this stack's.", "check_against_measurements": "This method missed its check: for six elements, differences between mean shifts were 0.32 V off, where 0.25 was allowed and predicting no change gives 0.44. That supports a large change's direction, and not its size. The other quantities are unchecked. No measured shift was compared for Be. No measured shift was compared for Ga.", "limits": "There is no silicon channel, gate metal or fixed charge, and the layer was put at the interface by hand. The potentials have no explicit long-range electrostatics. PET-MAD's energies favour large dipoles more than r²SCAN's do, so it probably exaggerates differences between layers. The slab's free faces can set its gap. The melt's height is fixed by an assumed volume for each oxide, which the added thickness mostly repeats.", "note": "This is one small glass. Its step scatters from glass to glass by 0.6 to 1.2 V, depending on the layer, so only the mean of many is a prediction. A state's shares are as the DFT code divides it among the atoms, and another division would give other shares.", "zero_of_the_shifts": "The blank only adds HfO₂ to HfO₂, which should shift nothing, yet its vacuum step lies 0.26 ± 0.05 V from that of the stack with no layer, for an unknown cause. So the zero of these shifts is unsure by about that much, and those from the blank were mostly more negative than the measured ones.", "threshold_shift_of_all_cells_V": {"mean": 0.03, "standard_error": 0.076, "cells": 126, "mean_from_the_stack_with_no_layer": 0.293}, "r2SCAN": {"vacuum_step_hafnia_less_silica_eV": -2.044, "slab_gap_eV": 3.982, "highest_filled_state_shares": {"O": 0.94, "Si": 0.04, "Hf": 0.0, "Ga": 0.01, "Be": 0.0}, "lowest_empty_state_shares": {"O": 0.39, "Si": 0.0, "Hf": 0.6, "Ga": 0.0, "Be": 0.0}, "threshold_shift_V": 0.451, "largest_force_left_eV_per_angstrom": 0.065, "dopants": {"Be": {"effective_coordination_number": 3.48, "oxygen_bond_angstrom": 1.616, "share_of_its_oxygens_on_Si": 0.5, "share_of_its_oxygens_on_Hf": 0.57}, "Ga": {"effective_coordination_number": 3.91, "oxygen_bond_angstrom": 1.859, "share_of_its_oxygens_on_Si": 0.33, "share_of_its_oxygens_on_Hf": 0.67}}, "Si_O_Si_bridges": 42, "oxygens_on_one_Si": 12, "O_O_bonds": 0}, "structure_from_the_learned_potentials": {"cell_angstrom": [10.5, 10.5, 28.0], "elements": "O O O Si O O Si O O Si Si Si O O Si Si O Si O Si O Si Si Si O O Si O Si O O O Si Si O O Si O O Si O O Si O O O O O O O O O O Si O Si Si O O Si O O O O O O O O Si O O O O O O O Hf Hf Hf Hf Hf Hf O Hf O Hf O O O O Hf O Hf O O O Hf O O Hf O O O O O O Hf Hf O O O O Hf Hf O O O O O O O O O O Hf O O O O O Hf Hf Hf Hf O Hf O Hf O O O O O Hf O Ga Be O Ga O O O O Ga Ga Be O Be O O O Be", "tags": "100100001000001110111101111100100010100001000010111100110001100001110101211222212111111212221122221122111111212121212111212221212211222212121221111111111111111111", "positions_angstrom": [[0.397, 0.318, 12.536], [1.394, 6.51, 7.402], [8.62, 4.161, 5.145], [1.467, 4.087, 11.794], [8.257, 10.079, 8.684], [5.277, 7.773, 5.616], [3.845, 8.242, 6.184], [9.301, 0.424, 6.583], [4.763, 8.239, 10.177], [4.896, 7.31, 8.895], [1.675, 0.043, 8.77], [8.517, 4.153, 8.272], [9.757, 8.275, 7.316], [2.667, 0.768, 7.733], [8.422, 9.764, 10.27], [6.643, 1.386, 10.938], [6.299, 2.214, 12.224], [6.628, 7.547, 6.47], [4.436, 5.787, 9.343], [1.764, 0.86, 11.906], [3.489, 1.623, 15.451], [5.536, 7.422, 13.71], [4.367, 3.67, 6.187], [5.765, 9.1, 11.075], [9.8, 9.083, 10.752], [1.718, 2.495, 11.868], [8.89, 5.028, 11.308], [1.039, 7.39, 12.069], [2.022, 5.938, 6.019], [6.277, 7.185, 8.037], [7.264, 8.693, 10.653], [3.202, 4.806, 6.053], [3.911, 0.792, 6.722], [8.727, 9.536, 7.234], [6.544, 2.203, 9.521], [3.847, 7.892, 7.788], [10.336, 7.555, 11.026], [3.892, 2.138, 5.764], [4.679, 3.568, 7.777], [0.535, 7.675, 8.122], [0.061, 2.708, 6.313], [10.378, 4.398, 11.645], [7.195, 4.681, 5.815], [7.486, 8.92, 6.402], [1.434, 8.998, 8.366], [0.747, 5.16, 5.302], [9.105, 6.631, 11.585], [3.81, 9.864, 5.942], [0.159, 7.01, 9.534], [8.112, 0.664, 11.026], [5.437, 0.448, 14.233], [5.536, 0.168, 10.832], [7.202, 4.192, 7.353], [10.064, 4.243, 5.964], [4.355, 7.371, 16.882], [3.91, 4.549, 10.288], [5.148, 2.332, 8.705], [7.341, 6.294, 5.754], [0.371, 0.977, 8.569], [3.837, 0.405, 14.326], [2.055, 0.252, 10.374], [2.702, 7.331, 5.43], [9.688, 4.899, 7.416], [8.979, 2.593, 8.389], [5.714, 4.137, 5.337], [4.196, 2.952, 9.943], [4.619, 4.805, 11.748], [8.431, 4.782, 9.751], [9.943, 1.676, 7.438], [2.305, 4.669, 10.518], [5.21, 1.019, 7.718], [5.56, 8.704, 12.63], [9.943, 0.904, 22.855], [8.205, 7.884, 16.67], [10.067, 7.243, 18.323], [1.194, 3.297, 20.84], [2.946, 4.714, 21.321], [1.194, 2.052, 22.427], [8.199, 7.296, 22.43], [8.199, 8.62, 18.52], [6.446, 4.715, 21.32], [6.284, 0.746, 17.682], [6.085, 2.531, 16.679], [4.737, 8.302, 18.689], [1.499, 1.637, 17.726], [8.34, 7.661, 14.748], [4.219, 1.477, 18.249], [8.205, 8.546, 20.848], [4.887, 4.04, 14.028], [1.195, 5.825, 21.04], [9.946, 9.96, 21.333], [1.197, 8.546, 20.847], [10.16, 0.511, 17.248], [6.397, 9.7, 19.204], [9.949, 8.592, 22.81], [2.945, 8.594, 22.803], [8.195, 2.049, 22.425], [2.943, 3.347, 22.796], [2.07, 4.909, 13.126], [2.912, 5.914, 17.047], [9.944, 3.345, 22.801], [4.694, 0.576, 21.037], [9.6, 2.332, 17.962], [6.945, 6.645, 13.712], [2.932, 4.182, 19.136], [4.908, 9.748, 17.186], [1.054, 3.41, 18.638], [0.894, 6.626, 13.96], [4.697, 5.829, 21.032], [10.21, 8.322, 14.156], [6.442, 3.346, 22.791], [8.124, 10.436, 17.42], [2.943, 9.962, 21.33], [2.953, 0.275, 17.165], [2.95, 6.152, 22.849], [7.786, 4.492, 12.303], [8.197, 0.572, 21.041], [4.117, 4.27, 16.869], [9.928, 4.425, 19.319], [7.984, 9.567, 13.967], [2.944, 0.906, 22.852], [3.345, 9.654, 15.308], [1.193, 0.574, 21.042], [4.692, 3.302, 20.837], [6.444, 9.963, 21.329], [3.013, 9.642, 19.087], [6.446, 6.152, 22.848], [4.197, 6.598, 13.67], [8.201, 3.297, 20.839], [8.197, 5.825, 21.037], [8.183, 3.452, 18.747], [4.786, 3.307, 18.637], [4.693, 2.052, 22.421], [4.698, 7.298, 22.427], [9.946, 6.15, 22.853], [9.946, 4.712, 21.325], [6.658, 2.084, 19.092], [1.197, 7.297, 22.432], [6.563, 7.242, 18.691], [6.448, 8.594, 22.801], [1.234, 9.59, 17.181], [4.696, 8.551, 20.845], [6.442, 0.906, 22.85], [1.175, 8.38, 18.782], [9.967, 9.735, 19.146], [6.1, 3.947, 12.589], [6.985, 5.839, 18.299], [0.99, 4.898, 17.269], [4.746, 3.061, 15.521], [3.021, 0.494, 12.931], [5.803, 8.469, 14.979], [2.722, 7.048, 18.734], [6.355, 4.647, 19.131], [9.847, 10.15, 13.832], [9.83, 5.888, 17.035], [3.838, 5.145, 13.206], [10.1, 0.597, 15.364], [4.573, 8.688, 15.94], [2.038, 6.73, 15.514], [9.769, 6.06, 15.149], [8.164, 5.138, 17.532], [6.393, 9.775, 14.058]]}, "structure_after_r2SCAN": {"cell_angstrom": [10.5, 10.5, 28.0], "elements": "O O O Si O O Si O O Si Si Si O O Si Si O Si O Si O Si Si Si O O Si O Si O O O Si Si O O Si O O Si O O Si O O O O O O O O O O Si O Si Si O O Si O O O O O O O O Si O O O O O O O Hf Hf Hf Hf Hf Hf O Hf O Hf O O O O Hf O Hf O O O Hf O O Hf O O O O O O Hf Hf O O O O Hf Hf O O O O O O O O O O Hf O O O O O Hf Hf Hf Hf O Hf O Hf O O O O O Hf O Ga Be O Ga O O O O Ga Ga Be O Be O O O Be", "tags": "100100001000001110111101111100100010100001000010111100110001100001110101211222212111111212221122221122111111212121212111212221212211222212121221111111111111111111", "positions_angstrom": [[0.387, 0.346, 12.482], [1.394, 6.51, 7.402], [8.62, 4.161, 5.145], [1.457, 4.092, 11.718], [8.257, 10.079, 8.684], [5.277, 7.773, 5.616], [3.845, 8.242, 6.184], [9.301, 0.424, 6.583], [4.756, 8.255, 10.16], [4.896, 7.31, 8.895], [1.675, 0.043, 8.77], [8.517, 4.153, 8.272], [9.757, 8.275, 7.316], [2.667, 0.768, 7.733], [8.404, 9.788, 10.268], [6.648, 1.435, 10.918], [6.28, 2.256, 12.206], [6.628, 7.547, 6.47], [4.437, 5.786, 9.303], [1.746, 0.879, 11.841], [3.38, 1.682, 15.299], [5.387, 7.47, 13.596], [4.367, 3.67, 6.187], [5.735, 9.157, 11.03], [9.775, 9.101, 10.754], [1.704, 2.508, 11.8], [8.89, 5.039, 11.287], [1.085, 7.459, 11.987], [2.022, 5.938, 6.019], [6.277, 7.185, 8.037], [7.246, 8.727, 10.68], [3.202, 4.806, 6.053], [3.911, 0.792, 6.722], [8.727, 9.536, 7.234], [6.558, 2.258, 9.506], [3.847, 7.892, 7.788], [10.336, 7.585, 10.996], [3.892, 2.138, 5.764], [4.679, 3.568, 7.777], [0.535, 7.675, 8.122], [0.061, 2.708, 6.313], [10.369, 4.394, 11.583], [7.195, 4.681, 5.815], [7.486, 8.92, 6.402], [1.434, 8.998, 8.366], [0.747, 5.16, 5.302], [9.15, 6.635, 11.638], [3.81, 9.864, 5.942], [0.115, 7.005, 9.52], [8.107, 0.694, 11.024], [5.384, 0.485, 14.249], [5.54, 0.222, 10.761], [7.202, 4.192, 7.353], [10.064, 4.243, 5.964], [4.18, 7.385, 16.727], [3.893, 4.546, 10.224], [5.148, 2.332, 8.705], [7.341, 6.294, 5.754], [0.371, 0.977, 8.569], [3.776, 0.445, 14.223], [2.063, 0.239, 10.349], [2.702, 7.331, 5.43], [9.688, 4.899, 7.416], [8.979, 2.593, 8.389], [5.714, 4.137, 5.337], [4.18, 2.936, 9.932], [4.595, 4.835, 11.678], [8.419, 4.824, 9.736], [9.943, 1.676, 7.438], [2.285, 4.669, 10.434], [5.21, 1.019, 7.718], [5.446, 8.812, 12.584], [9.726, 0.969, 22.628], [8.096, 7.915, 16.45], [9.877, 7.286, 18.143], [0.977, 3.363, 20.612], [2.73, 4.78, 21.094], [0.977, 2.117, 22.2], [7.983, 7.362, 22.203], [8.009, 8.672, 18.291], [6.229, 4.781, 21.093], [6.09, 0.793, 17.472], [5.976, 2.634, 16.549], [4.553, 8.356, 18.494], [1.305, 1.702, 17.518], [8.227, 7.658, 14.532], [4.044, 1.525, 18.037], [7.988, 8.611, 20.621], [4.842, 4.139, 13.941], [0.979, 5.89, 20.813], [9.73, 10.026, 21.106], [0.98, 8.612, 20.62], [9.959, 0.583, 17.044], [6.201, 9.759, 18.998], [9.733, 8.658, 22.583], [2.728, 8.66, 22.576], [7.978, 2.115, 22.198], [2.727, 3.412, 22.568], [2.042, 4.921, 13.043], [2.732, 5.937, 16.923], [9.728, 3.411, 22.574], [4.478, 0.642, 20.809], [9.41, 2.406, 17.745], [6.778, 6.668, 13.523], [2.716, 4.265, 18.909], [4.715, 9.783, 17.016], [0.821, 3.467, 18.423], [0.801, 6.665, 13.824], [4.48, 5.894, 20.805], [10.108, 8.362, 14.008], [6.226, 3.411, 22.564], [7.924, 10.478, 17.214], [2.726, 10.028, 21.102], [2.748, 0.329, 16.988], [2.733, 6.217, 22.622], [7.79, 4.492, 12.281], [7.98, 0.638, 20.814], [3.94, 4.305, 16.69], [9.692, 4.484, 19.093], [7.867, 9.572, 13.806], [2.728, 0.972, 22.624], [3.202, 9.693, 15.146], [0.976, 0.64, 20.815], [4.476, 3.368, 20.61], [6.228, 10.029, 21.102], [2.794, 9.718, 18.874], [6.23, 6.218, 22.621], [4.036, 6.67, 13.539], [7.984, 3.362, 20.612], [7.981, 5.891, 20.81], [7.954, 3.5, 18.496], [4.593, 3.347, 18.444], [4.477, 2.118, 22.194], [4.481, 7.364, 22.2], [9.729, 6.216, 22.626], [9.73, 4.778, 21.098], [6.459, 2.118, 18.914], [0.98, 7.363, 22.204], [6.385, 7.302, 18.467], [6.231, 8.66, 22.574], [1.022, 9.656, 16.958], [4.479, 8.616, 20.618], [6.226, 0.971, 22.622], [0.97, 8.447, 18.56], [9.767, 9.797, 18.931], [6.078, 4.005, 12.532], [6.776, 5.896, 18.049], [0.789, 4.958, 17.074], [4.637, 3.117, 15.378], [3.039, 0.528, 12.804], [5.672, 8.471, 14.888], [2.511, 7.117, 18.565], [6.147, 4.717, 18.898], [9.725, 10.18, 13.678], [9.633, 5.949, 16.836], [3.771, 5.188, 13.103], [9.879, 0.694, 15.175], [4.403, 8.71, 15.793], [1.871, 6.8, 15.417], [9.634, 6.075, 14.948], [7.959, 5.203, 17.295], [6.283, 9.777, 13.962]]}, "run_times": ["melt and quench of 2 cells with the learned potential PET-MAD, 64 runs (162 atoms): 2,162 to 5,181 s each on 4 vCPUs (AMD EPYC, Intel Xeon).", "r²SCAN relaxation, 127 runs (162 atoms): 99 to 544 s each on 16 vCPUs (AMD EPYC, Intel Xeon).", "HSE06 single point, 4 runs (162 atoms): 390 to 727 s each on 16 vCPUs (AMD EPYC, Intel Xeon)."]}